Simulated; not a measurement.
{"material": "Cmmm Ta₅B₆(010) on P4₂/mnm IrO₂(110)", "family": "joints between two conductors", "design": {"substrate": "IrO2", "film": "Ta5B6", "fit": 1}, "method": "One abrupt interface between two stoichiometric slabs in vacuum, at 0 K, with the film strained to the substrate. Indices are on the axes of each space group's standard setting. Each crystal was relaxed beforehand in r²SCAN+rVV10 in VASP. The learned potential PET-MAD ranked its faces and endings, and with D3 chose the arrangement, and but for magnetic metals and some other magnets set the film's thinning and inner displacements and each slab's far face, which DFT holds as they are. r²SCAN+rVV10 in our DFT code (PAW, 480 eV, dipole correction) relaxed up to 6 Å on each side of the interface, and the same atoms of each slab alone, for up to three pairs of endings. The values are those of the pair with the highest work of separation less the cost of its two cuts, which is the potential's. A further search with PET-MAD and D3 then tried Ta₅B₆(010) with further endings. Its best pair of endings was relaxed in the same way, with its next if that was within 0.5 J/m², unless the potential put them over 1.5 J/m² behind the first search's best. They're ranked against single points of the first search's leading pair on that build, whose relaxed bare substrate they use where they share it. In that ranking the cuts' costs are from the bare slabs' DFT energies. Any lead of under 0.4 J/m² then counts as a tie, as does one against a further pair that rests on the cost of a slab whose two faces are unlike.", "check_against_measurements": {"summary": "The works were compared with published values for 30 pairs. The 6 pairs of solid elements, whose values rest on estimated surface energies, were 0.27 J/m² off (root mean square), but the 24 of a metal on a carbide, nitride or boride, mostly measured as liquid drops and then raised by 28% (the median by which the solid metals' calculated surface energies exceed their liquids' measured surface tensions), were 1.3 J/m² too high on average, and their differences hardly beat predicting none (1.15 against 1.26 J/m²). The work functions of 41 faces, nearly all of elements, were 0.31 eV off, and 0.11 eV too low on average. Works between other compounds, and the distance, are unchecked. About a fifth of the library was added after this comparison: most of its magnets, ordered alloys and semimetals, every crystal of over 24 atoms, and those with Pr, Nd or a noble gas.", "properties": {"work of separation": {"bar": "missed, with an error in a change of 1.18 J/m², against a bar of 0.45 and 1.44 for predicting no change", "least_change_taken_as_resolved": "1.45 J/m²"}, "contact potential": {"bar": "missed, with an error in a change of 0.41 eV, against a bar of 0.30 and 0.82 for predicting no change", "least_change_taken_as_resolved": "0.45 eV"}}}, "warnings": ["Nothing tests how far the two crystals would react in time, or whether this interface could be grown. Other faces, endings or oxygen contents can give very different values."], "caution": "Some of these results are doubtful; see the notes after them.", "substrate": {"formula": "IrO2", "space_group": "P4_2/mnm", "lattice_lengths_A": [4.47, 4.47, 3.159], "face": "(110)", "cells_in_the_ending": 1, "outer_planes_before_relaxing": "O, Ir₂O₂ at 1.2 Å, O at 2.4 Å", "on_the_relaxed_bare_face": "each element's outermost atom lies at a depth of 0.0 Å for O and 1.2 Å for Ir", "bare_work_function_eV": 6.03}, "film": {"formula": "Ta5B6", "space_group": "Cmmm", "lattice_lengths_A": [3.14, 22.601, 3.281], "face": "(010)", "cells_in_the_ending": 1, "outer_planes_before_relaxing": "Ta, B at 0.7 Å, B at 1.8 Å, Ta at 2.5 Å", "on_the_relaxed_bare_face": "each element's outermost atom lies at a depth of 0.0 Å for Ta and 0.8 Å for B", "note": "The lattice lengths are the unstrained crystal's, and the bare levels the strained film's.", "bare_work_function_eV": 4.46}, "fit": "2 cells of Ta₅B₆(010) on 1 of IrO₂(110), with [100] along [001], in 20.0 Å² and 68 atoms; the film is strained by +0.6% and −3.7% in the plane and +1.0% along its normal", "values": {"work_of_separation_J_per_m2": 5.81, "shortest_distance_across_A": 2.07, "contact_potential_eV": -1.57}, "standard_errors": {"work_of_separation_J_per_m2": 0.07, "contact_potential_eV": 0.04}, "definitions": {"work_of_separation_J_per_m2": "The energy to part the interface into two relaxed slabs, with the film still strained.", "shortest_distance_across_A": "The shortest distance between an atom of the substrate and one of the film.", "contact_potential_eV": "The film's work function less the substrate's, on the bare faces that join.", "standard_errors": "Rough allowances for tied endings, a field in a slab, charge in r²SCAN's bands or a semimetal's gap on the k-mesh. They aren't statistical, and leave out the method's own error."}, "search": ["the learned potential PET-MAD, with D3's dispersion, relaxed 30 placings of 3 pairs of endings in its first search and 32 more in its further one, and has a work of separation of 5.43 J/m² for the reported placing", "IrO₂ ends, before relaxing and in one cell of its face, in O, Ir₂O₂ at 1.2 Å, O at 2.4 Å", "Ta₅B₆ ends, before relaxing and in one cell of its face, in Ta, B at 0.7 Å, B at 1.8 Å, Ta at 2.5 Å"], "other_endings": ["in the same DFT with Ta₅B₆ ending in Ta, B at 0.7 Å, B at 1.7 Å, Ta at 2.6 Å, which ranks 0.15 J/m² behind: contact potential −1.64 eV and work of separation 5.67 J/m², with a bare work function of 4.39 eV for Ta₅B₆ and Ta–O nearest across (its joined cell's furthest atom, of O, moved 0.74 Å)", "in the same functional, on the earlier build, with Ta₅B₆ ending in B, Ta at 0.9 Å, B at 1.8 Å, B at 2.8 Å, which ranks 1.79 J/m² behind: contact potential −0.66 eV and work of separation 3.71 J/m², with a bare work function of 5.37 eV for Ta₅B₆ and B–O nearest across (its joined cell's furthest atom, of O, moved 0.63 Å)", "in the same functional, on the earlier build, with Ta₅B₆ ending in B, Ta at 0.7 Å, Ta at 2.5 Å, which ranks 1.99 J/m² behind: contact potential −1.16 eV and work of separation 3.47 J/m², with a bare work function of 4.88 eV for Ta₅B₆ and B–O nearest across (its joined cell's furthest atom, of O, moved 0.46 Å)", "in the same functional, on the earlier build, with Ta₅B₆ ending in B, Ta at 0.7 Å, Ta at 2.5 Å, in a second arrangement of those planes, which ranks 1.99 J/m² behind: contact potential −1.12 eV and work of separation 3.50 J/m², with a bare work function of 4.92 eV for Ta₅B₆ and B–O nearest across (its joined cell's furthest atom, of O, moved 0.44 Å)"], "bonding": "shortest distance across 2.07 Å (Ta–O, the film's atom first); contacts within 1.17 times their covalent radii and 0.7 Å of both atoms' shortest: Ta–O 20.0 per nm² at 2.07–2.36 Å, Ta–Ir 10.0 per nm² at 2.68–2.72 Å", "structure": {"cell_A": [[3.159, 0.0, 0.0], [0.0, 6.322, 0.0], [0.0, 0.0, 48.0]], "symbols": "O Ir Ir O O O O Ir Ir O O O O Ir Ir O O O O Ir Ir O O O Ta B B Ta B B Ta Ta B B Ta Ta B B Ta B B Ta Ta B B Ta Ta B B Ta B B Ta Ta B B Ta Ta B B Ta B B Ta Ta B B Ta", "substrate_atoms": 24, "positions_from_the_learned_potential_A": [[3.16, 0.02, 6.85], [3.16, 3.18, 8.08], [1.58, 0.02, 8.0], [1.58, 1.98, 7.96], [1.58, 4.38, 7.96], [3.16, 0.01, 9.25], [3.16, 3.14, 10.0], [0.0, 6.32, 11.19], [1.58, 3.16, 11.2], [1.58, 5.11, 11.19], [1.58, 1.21, 11.2], [0.0, 3.16, 12.42], [0.0, 0.0, 13.16], [0.0, 3.15, 14.37], [1.58, 0.0, 14.4], [1.58, 1.94, 14.34], [1.58, 4.37, 14.4], [0.0, 0.06, 15.61], [0.0, 3.0, 16.3], [0.0, 6.14, 17.85], [1.58, 3.06, 17.49], [1.58, 5.03, 17.36], [1.58, 1.11, 18.22], [0.0, 3.12, 18.76], [1.58, 3.04, 41.15], [3.16, 1.46, 40.39], [1.58, 1.46, 39.47], [3.16, 3.04, 38.54], [1.58, 1.46, 37.66], [0.0, 1.46, 36.68], [1.58, 3.04, 35.95], [0.0, 1.46, 34.14], [1.58, 3.04, 33.39], [0.0, 3.04, 32.33], [1.58, 1.46, 31.59], [0.0, 3.04, 29.77], [1.58, 1.46, 29.03], [0.0, 1.46, 28.06], [1.58, 3.04, 27.15], [0.0, 1.46, 26.25], [1.58, 1.46, 25.28], [0.0, 3.04, 24.55], [1.58, 1.45, 22.73], [0.0, 3.03, 21.97], [1.58, 3.02, 21.04], [0.0, 1.4, 20.04], [1.58, 6.2, 41.15], [3.16, 4.62, 40.39], [1.58, 4.62, 39.47], [3.16, 6.2, 38.54], [1.58, 4.62, 37.66], [0.0, 4.62, 36.68], [1.58, 6.2, 35.95], [0.0, 4.62, 34.14], [1.58, 6.2, 33.39], [0.0, 6.2, 32.33], [1.58, 4.62, 31.59], [0.0, 6.2, 29.77], [1.58, 4.62, 29.03], [0.0, 4.62, 28.06], [1.58, 6.2, 27.15], [0.0, 4.62, 26.25], [1.58, 4.62, 25.28], [0.0, 6.2, 24.55], [1.58, 4.62, 22.73], [0.0, 6.21, 22.0], [1.58, 6.2, 21.01], [0.0, 4.66, 20.12]], "relaxed_positions_A": [[3.16, 0.02, 6.85], [3.16, 3.18, 8.08], [1.58, 0.02, 8.0], [1.58, 1.98, 7.96], [1.58, 4.38, 7.96], [3.16, 0.01, 9.25], [3.16, 3.14, 10.0], [0.0, 6.32, 11.19], [1.58, 3.16, 11.2], [1.58, 5.11, 11.19], [1.58, 1.21, 11.2], [0.0, 3.16, 12.42], [0.0, 0.0, 13.16], [0.0, 3.17, 14.36], [1.58, 0.02, 14.39], [1.58, 1.96, 14.33], [1.58, 4.38, 14.37], [0.0, 0.09, 15.59], [0.0, 3.03, 16.28], [0.0, 6.1, 17.83], [1.58, 3.08, 17.47], [1.58, 5.04, 17.21], [1.58, 1.1, 18.3], [0.0, 3.08, 18.72], [1.58, 3.01, 41.16], [3.16, 1.42, 40.4], [1.58, 1.42, 39.48], [3.16, 3.01, 38.55], [1.58, 1.43, 37.67], [0.0, 1.43, 36.69], [1.58, 3.01, 35.96], [0.0, 1.43, 34.15], [1.58, 3.01, 33.4], [0.0, 3.01, 32.34], [1.58, 1.43, 31.59], [0.0, 3.01, 29.78], [1.58, 1.43, 29.04], [0.0, 1.43, 28.06], [1.58, 3.01, 27.16], [0.0, 1.43, 26.26], [1.58, 1.43, 25.29], [0.0, 3.01, 24.54], [1.58, 1.42, 22.73], [0.0, 3.0, 21.92], [1.58, 3.0, 21.01], [0.0, 1.39, 20.03], [1.58, 6.17, 41.16], [3.16, 4.58, 40.4], [1.58, 4.59, 39.48], [3.16, 6.17, 38.55], [1.58, 4.59, 37.67], [0.0, 4.59, 36.69], [1.58, 6.17, 35.96], [0.0, 4.59, 34.15], [1.58, 6.17, 33.4], [0.0, 6.17, 32.34], [1.58, 4.59, 31.59], [0.0, 6.17, 29.78], [1.58, 4.59, 29.04], [0.0, 4.59, 28.06], [1.58, 6.17, 27.16], [0.0, 4.59, 26.26], [1.58, 4.59, 25.29], [0.0, 6.17, 24.54], [1.58, 4.59, 22.73], [0.0, 6.18, 21.96], [1.58, 6.18, 20.98], [0.0, 4.64, 20.08]], "largest_force_eV_per_A": 0.034}, "notes_on_the_results": {"warnings": ["Another arrangement ties with the reported one, so its values could have come first.", "The comparison with measurements was made on an earlier build than this pair's runs, and wasn't repeated on theirs."]}, "run_times": ["structure search with the learned potential PET-MAD and D3 (68 atoms): 154 s on 16 vCPUs (AMD EPYC).", "r²SCAN+rVV10 relaxation of a slab in our DFT code, 7 runs (24 to 68 atoms): 38 to 194 s each on 16 vCPUs (AMD EPYC, Intel Xeon).", "r²SCAN+rVV10 single point of a slab in our DFT code, 7 runs (24 to 68 atoms): 15 to 99 s each on 16 vCPUs (AMD EPYC).", "structure search with the learned potential PET-MAD and D3 (68 atoms): 132 s on 16 vCPUs (Intel Xeon).", "r²SCAN+rVV10 single point of a slab in our DFT code, 3 runs (68 atoms): 125 to 141 s each on 16 vCPUs (AMD EPYC).", "r²SCAN+rVV10 single point of a slab in our DFT code, 4 runs (24 to 44 atoms): 54 to 120 s each on 8 vCPUs (AMD EPYC, Intel Xeon).", "r²SCAN+rVV10 relaxation of a slab in our DFT code, 2 runs (68 atoms): 138 to 258 s each on 16 vCPUs (AMD EPYC, Intel Xeon).", "r²SCAN+rVV10 relaxation of a slab in our DFT code, 2 runs (44 atoms): 121 to 235 s each on 8 vCPUs (AMD EPYC).", "energies of bare slabs, with their faces cut and relaxed, in the learned potential PET-MAD with D3, 2 runs (44 atoms): 20 to 21 s each on 4 vCPUs (AMD EPYC)."]}